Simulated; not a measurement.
{"formula": "Li2AmN2", "space_group": "P-3m1", "property": "magnetic ground state among collinear orders", "method": {"name": "r²SCAN", "program": "dft", "known_error": "On compounds of Ce, Yb and the actinides in our tests, it told rightly whether a magnet has a net moment or is an antiferromagnet in 29 of 41, and gave moments to 30 of 43 that have no magnetic order."}, "notes": ["The moments are spins alone, and a site's is that within a sphere whose radius is about 0.4 of its atom's shortest bond.", "The values with spin–orbit coupling rest on a further run, with no atom moved and the spins started along c. All the others leave it out.", "The polarisation is averaged over about 0.1 eV.", "Nearly all the compounds of Am from which the hull is built are copies of like elements' compounds, so a missing competing phase is likelier than usual.", "A partly filled 5f shell has several states in r²SCAN, and a calculation can end in one that is up to 0.1 eV per atom above the lowest, with another gap and another ranking of the magnetic orders. In our tests, r²SCAN's volumes for metals with moments on americium ran from 4 to 15% too large. In our tests against measurement, r²SCAN bound trivalent americium too weakly, by about 0.8 eV for each Am atom, and tetravalent by 0.4. So it can make americium divalent where it really isn't.", "The moments on americium are the spins alone, without the orbital moment. In trivalent americium, the usual kind, the orbital moment cancels the spin, so americium may really have no moment.", "r²SCAN can give a metal moments that are too large, or that the real one lacks, and can choose the wrong order."], "caution": "Some of these results are doubtful; see the notes after them.", "structure": {"cell": {"a": 3.499, "c": 5.428}, "sites": [["Li", "2d", "1/3", "2/3", 0.3925], ["Am", "1a", 0, 0, 0], ["N", "2d", "1/3", "2/3", 0.7742]], "relaxed_in": "r²SCAN", "starting_structure": "a guess, made by putting other elements into another crystal's structure, with its cell estimated from like compounds, by learned potentials and a fit to DFT's volumes"}, "values": {"magnetic_order": "ferromagnetic", "kind_of_order_is_decided_in_this_method": true, "net_moment_μB_per_formula_unit": 5.0, "magnetisation_T": 1.01, "site_moments_μB": {"Am": 5.06, "N": -0.31}, "spin_polarisation_at_fermi_level_percent": 100, "whole_band_gap_of_the_insulating_spin_eV": 3.44, "with_spin_orbit": {"sizes_of_spin_moments_μB": {"Am": 4.82, "N": 0.27}, "net_spin_moment_μB_per_formula_unit": 4.85}, "without_it_on_the_same_k_points": {"sizes_of_spin_moments_μB": {"Am": 5.06, "N": 0.31}, "net_spin_moment_μB_per_formula_unit": 5.0}, "list_of_orders": [{"order": "parallel spins", "energy_meV_per_magnetic_atom": 0}, {"order": "spins opposed in none of the Am–Am pairs at 3.50 Å, all at 5.43 Å and none at 6.06 Å", "energy_meV_per_magnetic_atom": 7.7}, {"order": "spins opposed in 1/3 of the Am–Am pairs at 3.50 Å, none at 5.43 Å and 2/3 at 6.06 Å", "energy_meV_per_magnetic_atom": 179}, {"order": "spins opposed in 2/3 of the Am–Am pairs at 3.50 Å, all at 5.43 Å and 2/3 at 6.06 Å", "energy_meV_per_magnetic_atom": 317}]}, "ground_state": {"method": "r²SCAN", "program": "dft", "energy_above_hull_meV_per_atom": 0}, "notes_on_the_results": {"notes": ["By their coarse meshes of k-points, the list's energies can be several meV off.", "This is the lowest state found from seven collinear starts. The list's distances and energies, per Am, are from rougher runs with fewer k-points, on the structure relaxed from parallel spins. With the full k-points, and relaxed only where that promised a gain, the best other state lies 7.6 meV per Am higher. The list leaves out further states, from +323 up.", "It is a half-metal, with its gap in the minority spin. DFT can miss strong correlation in the 5f bands of americium, so the real states at the Fermi level may be quite different."]}}